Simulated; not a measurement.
{"formula": "Li3Ag5F8", "space_group": "R-3m", "property": "orbital make-up of the electronic states", "method": {"name": "r²SCAN, with Löwdin's projections of the states", "program": "our DFT code", "known_error": "In our tests on 61 crystals, our DFT code and VASP agreed within 0.05 eV on a centre and 1 point on a share nine times in ten, but another choice of orbitals often changes a share by 10 to 60% of itself, and typically moves a centre by 0.1 eV, or by 0.3 for an early metal's d and 0.7 for a metal's p."}, "notes": ["Our DFT code projects the states on free atoms' orbitals, made orthogonal by Löwdin's method, and our own script averages over energy, so counts and shares are approximate.", "A shell's centre is the mean energy of the middle 80% of its filled states, over all its element's atoms, and its marks are the means around their 10% and 90% points. Its count includes its share of the bonds, so a formally empty shell has one too.", "What a shell has below the lowest energy that is counted, as in the 2s bands of N, O and F, is left out, so its count can be short.", "Energies are from the valence-band top, and states are counted down to −12 eV. A shell may have gaps between its marks, so its centre is a mean and needn't be a level. Weight in a distant band can pull a mark far out, and the centre too.", "The shares of the highest filled and the lowest empty state are means over any states that are degenerate with them. Those within 0.3 eV can differ, since a flatter band nearby can outweigh that state.", "The remaining notes are on the crystal's structure and ground state.", "r²SCAN puts Cu's and Ag's filled d levels too high, so such a compound's gap is typically 1 to 2 eV too narrow, and can close."], "caution": "Some of these results are doubtful; see the notes after them.", "values": {"filled_shells": {"Ag 4d": {"electrons_per_atom": 9.9, "centre_eV": -2.53, "lower_mark_eV": -4.7, "upper_mark_eV": -1.2}, "F 2p": {"electrons_per_atom": 5.7, "centre_eV": -4.68, "lower_mark_eV": -5.8, "upper_mark_eV": -2.3}}, "shares_within_0.3_eV_of_the_valence_band_top_percent": {"Ag 4d": 69, "F 2p": 30, "the rest": 1}, "shares_within_0.3_eV_of_the_conduction_band_bottom_percent": {"F 2p": 11, "Ag 4d": 8, "the rest": 81}, "shares_of_the_highest_filled_state_percent": {"Ag 4d": 68, "F 2p": 32}, "shares_of_the_lowest_empty_state_percent": {"Ag 4d": 8, "F 2p": 8, "the rest": 84}}, "structure": {"cell": {"a": 6.324, "c": 17.01}, "sites": [["Li", "9d", 0.5, 0, 0.5], ["Ag", "3a", 0, 0, 0], ["Ag", "3b", 0, 0, 0.5], ["Ag", "9e", 0.5, 0, 0], ["F", "6c", 0, 0, 0.2414], ["F", "18h", 0.1459, 0.8541, 0.1025]], "relaxed_in": "r²SCAN", "starting_structure": "a calculated one from the Alexandria database"}, "ground_state": {"method": "r²SCAN", "program": "our DFT code", "energy_above_hull_meV_per_atom": 71, "magnetic_order": "none"}, "notes_on_the_results": {"notes": ["The rest of the states lies in shells that aren't named, such as most elements' outer s, or in no orbital, as between the atoms. At the conduction-band bottom it is so large that the named shells are a poor description. Most metals' empty p shells aren't projected on, so their neighbours' counts and shares take in part of that weight."]}, "run_times": {"this_property": ["Our DFT code, r²SCAN single point with density of states (16 atoms, 6×6×6 k-mesh, 11×11×11 k-mesh for the density of states): 21 s on 16 vCPUs (Intel Xeon)."]}}